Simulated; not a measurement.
{"formula": "CaNiAsH2", "space_group": "P6_3/mmc", "property": "electric field gradients and quadrupole couplings", "method": {"name": "r²SCAN", "program": "our DFT code", "known_error": "In our tests on 74 crystals, 83 quadrupole couplings of various elements lay typically 10% from the measured ones, and within 25% four times in five, though small ones can be far off."}, "notes": ["The gradients are for atoms at rest. Vzz is the tensor's principal value of largest size. A coupling is the size of eQVzz/h, for the isotope's tabulated quadrupole moment Q (Stone, IAEA, INDC(NDS)-0833, 2021).", "The gradient at Ni is less sure than the known error says. In our repeats of gradients over 0.3 × 10²¹ V/m² that passed our other checks, our DFT code's and VASP's sizes differed by over a quarter at 17 of 48 sites of Ni and 12 of 44 of Ir, against 4% of all others.", "Our tests had no ²H."], "caution": "Some of these results are doubtful; see the notes after them.", "structure": {"cell": {"a": 4.085, "c": 8.261}, "sites": [["Ca", "2a", 0, 0, 0], ["Ni", "2c", "1/3", "2/3", 0.25], ["As", "2d", "1/3", "2/3", 0.75], ["H", "4f", "1/3", "2/3", 0.0627]], "relaxed_in": "r²SCAN", "starting_structure": "a calculated one, made by putting other elements into a structure from the Materials Project or the Crystallography Open Database and relaxing it with the learned potential PET-OMat"}, "values": {"sites": {"Ca": {"Vzz_1e21_V_per_m2": 0.44, "asymmetry": 0.0, "isotope": "43Ca", "quadrupole_coupling_size_MHz": 0.435, "highest_NQR_line_MHz": 0.093}, "Ni": {"Vzz_1e21_V_per_m2": 1.94, "asymmetry": 0.0, "isotope": "61Ni", "quadrupole_coupling_size_MHz": 7.6, "highest_NQR_line_MHz": 3.8}, "As": {"Vzz_1e21_V_per_m2": 7.28, "asymmetry": 0.0, "Vzz_axis": "along c (towards a neighbouring H)", "isotope": "75As", "quadrupole_coupling_size_MHz": 54.7, "highest_NQR_line_MHz": 27.4}, "H": {"Vzz_1e21_V_per_m2": 0.7, "asymmetry": 0.0, "isotope": "2H", "quadrupole_coupling_size_MHz": 0.048, "highest_NQR_line_MHz": 0.036}}}, "ground_state": {"method": "r²SCAN", "program": "our DFT code", "energy_above_hull_meV_per_atom": 0, "magnetic_order": "none"}, "notes_on_the_results": {"notes": ["By Löwdin's projections, As's p orbital along the axis of Vzz holds 1.19 electrons, and the two across it 1.33 each on average. These counts move charge from anions to cations, so they compare only between sites with like neighbours, and to about 0.03 electron. In our tests an imbalance of under 0.2 electron followed the gradient poorly.", "At Ca, Ni and H, a coarser mesh of k-points may change the gradient by up to a quarter, or by 0.04 × 10²¹ V/m² where it is small."]}, "run_times": {"this_property": ["Our DFT code, r²SCAN single point with electric field gradients (10 atoms, 4,000 k-points): 15 s on 16 vCPUs (Intel Xeon).", "Our DFT code, r²SCAN single point with electric field gradients (10 atoms, 2,048 k-points): 24 s on 4 vCPUs (Intel Xeon).", "Our DFT code, r²SCAN single point (10 atoms, 864 k-points): 24 s on 4 vCPUs (Intel Xeon).", "Together these used 7.2 vCPU-minutes."]}}